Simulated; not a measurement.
{"material": "amorphous Ge₃₄Sb₃₁Te₃₅", "family": "selector and phase-change alloys", "design": {"base": "Ge", "second": "Te", "second_percent": 35, "third": "Sb", "third_percent": 31, "fourth": null, "fourth_percent": 0}, "nominal_atomic_percent": {"Ge": 34.0, "Sb": 31.0, "Te": 35.0}, "method": "One cell of this glass, which learned potentials quenched from the melt and DFT then relaxed. One cell's values scatter about the glass's. The melts were cooled under a load, which was chosen to bring six trial glasses near their measured densities. So fast a quench leaves more disorder than a real glass has, and the composition may really crystallise or unmix. VASP then calculated the cells in r²SCAN+rVV10 at one k-point, without spin. A cell counts as relaxed if no force is over 0.15 eV/Å. A learned potential proposes how the ions follow a strain or a field, and directions in which it slides are pinned. That can leave one cell's modulus a fifth too high. The moduli are Voigt's averages, an upper bound. Neighbours are counted within 0.4 Å of the sum of their covalent radii but not across four-membered rings, and their means are over the atoms. The mean bond length averages each kind of bond's median. The formation energy is from the elements' crystals and molecules, whose runs had their own cutoff and k-meshes, with no correction. The electrons' responses are plain r²SCAN's. The spectrum is of independent electrons on a finer mesh, with the empty bands raised by HSE06's shift. Tauc's line is fitted where α is 100,000 to 400,000 per cm. The index is at 1550 nm, from that spectrum alone. The index leaves out the defects' absorption, below the Tauc gap or under 0.25 eV in r²SCAN. A nearly gapless cell's index can be a fifth from the others'.", "check_against_measurements": {"summary": "Against measurements on chalcogenide films and glasses, this method's mean error, and its root-mean-square error in a change, were: density 3% low and 4% (32 cases, and 1 with no value); Young's modulus 14% low and 20% (32 cases); index 7% high and 11% (18 cases); dielectric constant κ 4% high and 24% (8 cases, and 2 with no value); Tauc gap 22% low and 29% (27 cases). Over amorphous materials of all sorts, they were 1% high and 2% for 50 bond lengths, and 1% high and 13% for 53 coordination numbers. Between like materials the Tauc gap did no better than predicting no change. There were too few cases to judge dielectric constant κ. No formation energy or thermal conductivity was compared.", "properties": {"density": {"bar": "met", "least_change_taken_as_resolved": "10%"}, "Young's modulus": {"bar": "missed, with an error in a change of 20%, against a bar of 13% and 44% for predicting no change", "least_change_taken_as_resolved": "22%"}, "refractive index": {"bar": "missed, with an error in a change of 11%, against a bar of 3.5% and 22% for predicting no change", "least_change_taken_as_resolved": "13%"}, "mean bond length": {"bar": "missed, with an error in a change of 2.7% among films, against a bar of 2% and 22% for predicting no change", "least_change_taken_as_resolved": "4%"}, "mean coordination number": {"bar": "missed, with an error in a change of 13% (15% among films), against a bar of 10% and 69% for predicting no change", "least_change_taken_as_resolved": "17%"}}, "failed": {"Tauc gap, between like materials": "an error in a change of 29%, against a bar of 9% and 24% for predicting no change"}}, "atoms_in_the_cell": {"Ge": 35, "Sb": 32, "Te": 36}, "density_g_per_cm3": 5.713, "youngs_modulus_gpa": 29.184, "mean_coordination": 3.068, "mean_bond_length_angstrom": 2.722, "formation_energy_ev_per_atom": 0.08, "bulk_modulus_gpa": 23.536, "shear_modulus_gpa": 11.282, "failures": [], "structure_from_the_learned_potential": {"cubic_cell_side_angstrom": 14.7, "positions_angstrom": {"Ge": [[9.719, 3.765, 9.733], [14.106, 9.214, 7.638], [2.932, 6.506, 8.012], [0.336, 7.855, 5.773], [7.845, 0.256, 9.393], [0.75, 8.942, 11.735], [4.297, 4.688, 9.123], [8.791, 13.328, 13.164], [5.816, 1.427, 10.327], [0.349, 10.456, 2.726], [0.575, 6.057, 8.74], [11.726, 9.573, 7.033], [12.103, 0.292, 1.037], [14.633, 0.514, 1.056], [1.242, 4.416, 14.295], [5.597, 12.561, 11.157], [7.315, 14.612, 6.989], [4.589, 14.688, 11.915], [0.042, 8.751, 14.071], [1.968, 8.08, 0.8], [4.946, 0.241, 6.351], [2.164, 0.642, 11.483], [2.517, 7.174, 11.784], [14.091, 7.997, 9.806], [7.957, 5.165, 8.76], [2.733, 10.866, 9.477], [2.126, 11.069, 11.868], [7.692, 11.591, 14.501], [0.452, 2.27, 2.74], [8.726, 7.257, 7.732], [5.188, 0.471, 14.376], [6.783, 3.362, 11.677], [10.261, 11.033, 8.506], [2.21, 14.028, 3.59], [6.034, 14.433, 2.579]], "Sb": [[6.099, 12.048, 4.015], [11.498, 11.135, 1.055], [13.059, 3.922, 2.725], [0.715, 6.213, 2.224], [8.241, 12.61, 10.642], [2.176, 4.163, 5.973], [2.996, 7.947, 5.676], [13.697, 8.242, 3.495], [10.839, 7.16, 6.119], [11.686, 7.241, 10.954], [6.405, 4.25, 1.642], [10.227, 1.388, 8.681], [11.128, 14.166, 3.401], [8.485, 0.709, 3.259], [9.014, 3.161, 1.878], [3.963, 1.859, 8.303], [9.419, 3.43, 12.334], [3.122, 5.687, 3.749], [2.653, 4.439, 11.627], [11.958, 2.876, 0.193], [12.833, 7.142, 0.191], [13.248, 1.623, 6.725], [6.273, 6.136, 4.662], [1.128, 1.476, 5.204], [9.017, 4.911, 4.244], [8.615, 1.976, 5.827], [7.415, 6.806, 0.667], [4.807, 10.486, 12.657], [9.333, 8.869, 4.296], [13.442, 13.461, 9.571], [14.273, 5.363, 6.344], [11.524, 2.116, 4.526]], "Te": [[6.57, 8.185, 6.632], [12.064, 11.178, 10.509], [2.648, 3.123, 1.572], [6.278, 5.825, 10.683], [5.232, 3.441, 13.801], [13.396, 5.572, 12.646], [11.576, 10.623, 4.609], [9.084, 8.896, 9.703], [6.052, 8.217, 2.725], [11.44, 13.267, 13.729], [9.322, 6.124, 12.881], [0.629, 13.24, 12.175], [8.097, 12.35, 6.007], [1.936, 0.03, 8.904], [8.715, 11.54, 2.133], [2.858, 9.885, 2.493], [3.945, 7.251, 14.038], [12.276, 13.684, 6.893], [3.721, 12.708, 5.552], [6.308, 3.942, 7.172], [2.145, 13.831, 0.776], [7.637, 9.525, 13.017], [14.439, 11.164, 0.245], [11.877, 0.819, 10.915], [0.488, 3.796, 10.007], [10.806, 9.012, 13.999], [14.608, 12.607, 4.091], [14.489, 2.125, 13.64], [5.178, 12.221, 0.207], [3.896, 8.402, 9.776], [11.731, 5.188, 9.025], [4.907, 1.625, 4.139], [9.872, 6.822, 2.262], [5.028, 11.858, 8.697], [0.9, 11.355, 7.663], [7.91, 0.849, 14.043]]}}, "structure_relaxed_by_dft": {"cubic_cell_side_angstrom": 14.746, "positions_angstrom": {"Ge": [[9.732, 3.684, 9.754], [14.119, 9.289, 7.654], [2.942, 6.384, 8.047], [0.295, 7.913, 5.772], [7.864, 0.16, 9.436], [0.755, 8.962, 11.75], [4.142, 4.586, 9.438], [8.82, 13.432, 13.245], [5.881, 1.417, 10.31], [0.419, 10.568, 2.663], [0.558, 6.089, 8.758], [11.724, 9.699, 7.091], [12.106, 0.287, 1.084], [14.651, 0.494, 1.094], [1.298, 4.502, 14.481], [5.557, 12.565, 11.164], [7.319, 14.577, 7.01], [4.623, 14.736, 11.893], [0.035, 8.763, 14.097], [2.022, 8.114, 0.758], [4.908, 0.146, 6.345], [2.244, 0.731, 11.475], [2.467, 7.143, 11.779], [14.158, 8.036, 9.806], [7.987, 5.058, 8.696], [2.74, 10.838, 9.483], [2.112, 11.143, 11.876], [7.737, 11.639, 14.534], [0.434, 2.223, 2.813], [8.824, 7.205, 7.775], [5.133, 0.436, 14.372], [6.843, 3.323, 11.674], [10.181, 11.087, 8.63], [2.272, 14.106, 3.576], [6.138, 14.477, 2.559]], "Sb": [[6.19, 12.069, 3.97], [11.625, 11.171, 1.041], [13.117, 3.931, 2.755], [0.741, 6.3, 2.212], [8.242, 12.584, 10.747], [2.03, 4.158, 6.023], [2.976, 7.872, 5.725], [13.761, 8.389, 3.452], [10.893, 7.272, 6.127], [11.804, 7.212, 10.94], [6.354, 4.389, 1.484], [10.281, 1.251, 8.805], [11.112, 14.376, 3.51], [8.467, 0.842, 3.382], [8.943, 3.285, 1.941], [4.127, 2.012, 8.248], [9.464, 3.389, 12.372], [3.085, 5.615, 3.77], [2.52, 4.346, 11.668], [11.929, 2.881, 0.27], [12.857, 7.085, 0.194], [13.36, 1.689, 6.836], [6.262, 6.164, 4.633], [1.115, 1.468, 5.317], [9.047, 5.028, 4.306], [8.695, 2.045, 6.055], [7.43, 7.006, 0.596], [4.75, 10.515, 12.718], [9.322, 9.003, 4.356], [13.582, 13.47, 9.599], [14.218, 5.428, 6.365], [11.653, 2.265, 4.6]], "Te": [[6.662, 8.144, 6.659], [12.091, 11.243, 10.583], [2.645, 3.07, 1.645], [6.317, 5.775, 10.645], [5.267, 3.437, 13.775], [13.537, 5.597, 12.634], [11.684, 10.677, 4.607], [9.117, 8.833, 9.768], [6.082, 8.309, 2.786], [11.472, 13.321, 13.77], [9.264, 6.094, 12.922], [0.646, 13.363, 12.154], [8.11, 12.282, 6.028], [1.954, 0.282, 8.855], [8.854, 11.568, 2.094], [2.912, 9.921, 2.442], [3.916, 7.097, 14.044], [12.358, 13.788, 6.85], [3.784, 12.578, 5.446], [6.452, 3.796, 6.977], [2.138, 13.911, 0.749], [7.646, 9.613, 12.953], [14.559, 11.216, 0.158], [12.061, 0.824, 11.004], [0.307, 3.836, 10.036], [10.887, 9.008, 14.11], [14.684, 12.657, 4.079], [14.477, 2.215, 13.787], [5.201, 12.269, 0.21], [3.889, 8.342, 9.783], [11.751, 5.157, 8.995], [4.901, 1.569, 4.119], [9.828, 6.939, 2.288], [5.02, 11.865, 8.675], [0.89, 11.417, 7.706], [7.905, 0.831, 14.288]]}}, "run_times": ["melt and quench on a learned NEP in LAMMPS, and an anneal on PET-MAD-S 1.6, 6 runs (97 to 103 atoms): 1,307 to 1,435 s each on 4 vCPUs (AMD EPYC).", "r²SCAN+rVV10 relaxation in VASP, 6 runs (97 to 103 atoms): 510 to 1,214 s each on 16 vCPUs (AMD EPYC, Intel Xeon).", "r²SCAN response to a field in VASP, with no result, 3 runs: 50 to 110 s each on 16 vCPUs (AMD EPYC, Intel Xeon).", "r²SCAN+rVV10 elastic constants in VASP, 6 runs (97 to 103 atoms): 642 to 2,006 s each on 16 vCPUs (AMD EPYC, Intel Xeon).", "HSE06 levels in VASP, 4 runs (97 to 103 atoms): 181 to 300 s each on 16 vCPUs (AMD EPYC, Intel Xeon).", "r²SCAN optical spectrum in VASP, 4 runs (97 to 103 atoms): 396 to 591 s each on 16 vCPUs (AMD EPYC, Intel Xeon).", "r²SCAN response to a field in VASP (103 atoms): 4,363 s on 16 vCPUs (AMD EPYC).", "r²SCAN+rVV10 force constants in VASP (103 atoms): 591 s on 16 vCPUs (AMD EPYC)."]}